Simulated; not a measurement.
{"film": "amorphous HfO₂", "guest": "Cu", "charge": "+1", "method": "Plane-wave PAW DFT in our DFT code, at Γ, in fixed periodic cells with one added atom of the guest. Many starts were proposed by a learned potential, and r²SCAN found every structure here, with a cutoff of 330 eV, coarse grids and a held total spin. Energies are single points at those structures, with a free spin and the program's search for lower electronic states, in r²SCAN, r²SCAN+rVV10 and PBEsol at 570 eV, and in HSE06 and DD-PBE0 at 510 eV. (The cutoffs are smooth, and the program's warnings quote their upper ends, 10% higher.) Another method may prefer another site, spin or path than r²SCAN's. DD-PBE0 is PBE0 with 1/ε∞ of exact exchange, here 0.23. A full shell with a wide gap was tested for a magnetic state only in r²SCAN. There is no spin–orbit coupling, and no thermal or zero-point term. A cell's highest filled and lowest empty Kohn–Sham levels are given where they lie at the guest, shifted for its images, which can put them outside the gap.", "cells": "The film is modelled by 6 periodic cells, with no surface, which were chosen from 12 for a low energy and a wide gap. First the learned potential PET-MAD-S 1.6 quenched them from the melt at a median rate of about 70 K/ps, with springs to keep hot anions from pairing. r²SCAN, in an earlier build of our DFT code, then aged each by keeping whichever of over 100 local disturbances lowered it, and r²SCAN+rVV10 relaxed it to zero stress. This record uses 4 of them.", "check_against_measurements": "This film and charge haven't been checked. In the method's main check, which it missed, singly charged ions' barriers in SiO₂ and As₂Se₃ were about a quarter too low. Six looser comparisons were from 56% too low to 31% too high, and four disputed or doubtful measurements were missed by factors of 2 to 9.", "known_errors": "Cells' barriers scatter by a median 21% of their mean. A missed chain leaves a barrier too high, and a missed site too low. Searched twice as hard from another seed, 11 barriers under 2.8 eV moved by a mean of 7% (37% at worst). Higher ones are usually too high: 11 moved by a mean of 12% (39% at worst), mostly downwards. The RPA, at r²SCAN's structures, differed from 113 full shells' barriers by a mean of 4%, and VASP's r²SCAN from 14 barriers by 1%. In cells four times as large, 9 barriers at charge +1 moved by a mean of 1.4%, and 3 other saddles weren't found again. Real films have rarer and deeper traps, and other defects, than a few small cells do.", "film_alone": {"atoms_in_a_cell": {"Hf": 36, "O": 72}, "density_g_per_cm3": 9.71, "r²SCAN_permittivity_at_Γ_as_a_median_of_three_cells": {"static": 19.0, "optical": 4.43}, "gap_at_Γ_eV": {"r²SCAN": 4.46, "r²SCAN+rVV10": 4.43, "PBEsol": 3.91, "HSE06": 5.57, "DD-PBE0": 6.14}}, "definitions": "A cell's barrier is the highest top on the lowest chain of hops found that takes the guest from its lowest site to a site at least 10 Å away, and counts from the lowest site. The search, in r²SCAN, pulled the guest from the low sites in many directions, ran elastic bands between some of them, converged the saddles that mattered, and relaxed to both sides of each. The other methods were run only at the first site and r²SCAN's one or two highest tops, so they can miss their own highest. It's that atom's own barrier, with no field and no other defect. The charge is the whole cell's, and the barrier has no correction for its images. The film's strain energy is that of its atoms as they stand, with the guest taken away, over the untouched film. Its lasting change compares the last site with the first, each emptied and relaxed. Two of the film's atoms count as bonded up to 0.33 Å over their covalent radii's sum, unless both are Si, Ge, B or P and they share two or more N, O or C neighbours. A bond is listed as broken or made only if their distance also changes by over 0.5 Å, and a metal's contacts with metals, Si or Ge aren't listed.", "this_charge's_mean_energy_over_the_stablest_at_mid-gap_eV": {"r²SCAN": 0.0, "HSE06": 0.0}, "mean_barrier_eV": {"r²SCAN": 2.39, "r²SCAN+rVV10": 2.4, "PBEsol": 2.08, "HSE06": 2.41, "DD-PBE0": 2.42}, "methods_spread_percent_of_r²SCAN's": 14, "methods_agree_on_the_cells'_order": true, "rates": {"about": "log₁₀ of the rate a second of such a move, from each method's mean barrier, with an assumed prefactor of 10¹³ a second, no field, and the film and the charge unchanged. An error of 0.2 eV is 1.5 powers of ten at 400 °C.", "100 °C": {"r²SCAN": -19.3, "r²SCAN+rVV10": -19.4, "PBEsol": -15.1, "HSE06": -19.5, "DD-PBE0": -19.7, "r²SCAN's_slowest_and_fastest_cells": [-28.4, -7.9]}, "400 °C": {"r²SCAN": -4.9, "r²SCAN+rVV10": -5.0, "PBEsol": -2.6, "HSE06": -5.0, "DD-PBE0": -5.1, "r²SCAN's_slowest_and_fastest_cells": [-9.9, 1.4]}}, "by_cell": {"cell 1": {"search": "173 pulls and 10 bands met 51 sites and 25 converged saddles, in 6,258 force calls, of which the last 3,890 gained little or nothing.", "barrier_eV": {"r²SCAN": 2.68, "r²SCAN+rVV10": 2.69, "PBEsol": 2.41, "HSE06": 2.67, "DD-PBE0": 2.68, "RPA on r²SCAN's orbitals, at Γ only, with a screening cutoff of 400 eV": 2.76}, "r²SCAN": {"lowest_site": {"film's_bonds_changed": "none", "neighbours_Å": "O 1.90, O 1.91, O 2.04, O 2.17", "guest's_Bader_charge_e": 0.71, "cell's_moment_μB": 0, "highest_filled_level": {"over_the_film's_valence_edge_eV": 1.31, "share_on_the_guest": 0.72}, "film's_strain_energy_eV": 0.53, "atoms_within_3.6_Å_of_the_guest_xyz": "O -0.43 -1.52 1.06; O -0.46 1.84 -0.21; O 1.31 -0.94 -1.26; O 1.91 0.45 0.92; O -2.74 -0.30 0.48; Hf 1.09 2.32 1.26; Hf -2.20 1.72 0.92; Hf -2.00 -2.22 0.08; O -1.25 -1.96 -1.90; Hf 2.66 0.70 -1.22; Hf 0.14 -0.73 -2.94; O 1.02 1.18 -2.65; O -0.70 1.92 2.30; Hf 0.82 -1.92 2.50; O 2.04 2.68 -0.55; O 2.26 -2.44 0.96; Hf -0.31 2.91 -2.03; O -0.12 -0.35 3.55"}, "highest_top": {"distance_from_the_lowest_site_Å": 5.2, "film's_bonds_changed_since_then": "none", "neighbours_Å": "O 1.87, O 1.96, O 1.97, Hf 2.46, O 2.47, O 2.58, Hf 2.71", "guest's_Bader_charge_e": 0.62, "cell's_moment_μB": 0, "highest_filled_level": {"over_the_film's_valence_edge_eV": 0.45, "share_on_the_guest": 0.61}, "lowest_empty_level": {"over_the_film's_valence_edge_eV": 4.06, "share_on_the_guest": 0.17}, "film's_strain_energy_eV": 1.26, "atoms_within_3.6_Å_of_the_guest_xyz": "O -0.51 -1.54 -0.92; O -1.16 1.16 1.07; O 1.28 -0.78 1.28; Hf 0.73 1.06 2.09; O 1.16 2.17 0.27; O -1.65 0.79 -1.82; O 1.81 -0.31 -1.82; Hf -0.76 2.47 -0.83; Hf 0.45 -2.63 0.61; Hf -0.06 -0.39 -2.73; Hf -2.50 -1.04 -0.93; O 0.52 1.67 -2.47; Hf 2.48 1.70 -1.52"}, "hops": [{"top_eV": 0.7, "neighbours_at_the_top_Å": "O 1.92, O 1.92, O 1.96, O 2.39, Hf 2.56", "next_site_eV": 0.49, "neighbours_there_Å": "O 1.97, O 2.01, O 2.11, O 2.14, O 2.56, Hf 2.66", "guest_moves_Å": 3.0, "film's_largest_move_Å": 0.1, "lesser_sites_passed": 1}, {"top_eV": 2.68, "neighbours_at_the_top_Å": "O 1.87, O 1.96, O 1.97, Hf 2.46, O 2.47, O 2.58, Hf 2.71", "next_site_eV": 2.42, "neighbours_there_Å": "O 1.81, O 1.81, O 2.09, Hf 2.50", "guest_moves_Å": 3.5, "film's_largest_move_Å": 0.4}, {"top_eV": 2.58, "neighbours_at_the_top_Å": "O 1.88, O 1.89, O 2.05, Hf 2.50, Hf 2.55", "next_site_eV": 0.68, "neighbours_there_Å": "O 1.86, O 1.88, O 2.00, O 2.39", "guest_moves_Å": 2.7, "film's_largest_move_Å": 0.4}, {"top_eV": 1.47, "neighbours_at_the_top_Å": "O 1.86, O 2.01, O 2.32, O 2.35, Hf 2.49", "next_site_eV": 1.01, "neighbours_there_Å": "O 1.95, O 2.00, O 2.02, O 2.05, Hf 2.59, Hf 2.69", "guest_moves_Å": 2.2, "film's_largest_move_Å": 0.2}, {"top_eV": 1.62, "top_is": "a site with next to no barrier beside it", "neighbours_at_the_top_Å": "O 1.83, O 2.00, O 2.19, O 2.30, O 2.56, Hf 2.56", "next_site_eV": 1.62, "neighbours_there_Å": "O 1.83, O 2.00, O 2.19, O 2.30, O 2.56, Hf 2.56", "guest_moves_Å": 1.7, "film's_largest_move_Å": 0.3}], "film's_bonds_changed_at_the_end": {"made": {"Hf–O": 1}}, "lasting_change_in_the_film_eV": 0.0}}, "cell 2": {"search": "20 paths that a learned potential proposed, 1212 pulls and 21 bands met 275 sites and 131 converged saddles, in 36,492 force calls, of which the last 9,315 gained little or nothing. It had gone on from a lower site that was found after it first ended.", "barrier_eV": {"r²SCAN+rVV10": 3.09, "PBEsol": 2.66, "HSE06": 3.11, "DD-PBE0": 3.13}, "r²SCAN": {"lowest_site": {"film's_bonds_changed": {"broken": {"Hf–O": 36}, "made": {"Hf–O": 42}}, "neighbours_Å": "O 1.91, O 1.95, O 2.28, O 2.36", "guest's_Bader_charge_e": 0.72, "cell's_moment_μB": 0, "highest_filled_level": {"over_the_film's_valence_edge_eV": 1.51, "share_on_the_guest": 0.77}, "film's_strain_energy_eV": -0.83, "atoms_within_3.6_Å_of_the_guest_xyz": "O -1.31 -0.81 -1.12; O 0.60 1.66 0.83; O 2.26 -0.27 -0.07; O -0.79 -1.69 1.45; O -1.77 2.31 -0.30; Hf -2.29 0.94 -1.70; O -1.37 0.95 2.51; O 1.71 -0.47 2.60; Hf 2.41 2.07 0.01; Hf 0.58 1.31 2.88; O 1.22 -2.13 -2.18; Hf 2.52 -0.54 -2.04; Hf -2.39 -2.29 0.31; Hf 2.71 -1.81 1.38; O 1.53 -3.16 0.49; Hf -0.76 -2.20 -2.69"}, "highest_top": {"distance_from_the_lowest_site_Å": 8.3, "film's_bonds_changed_since_then": {"broken": {"Hf–O": 2}, "made": {"Hf–O": 1}}, "neighbours_Å": "O 1.75, O 1.83, Hf 2.42", "guest's_Bader_charge_e": 0.61, "cell's_moment_μB": 0, "highest_filled_level": {"over_the_film's_valence_edge_eV": 0.05, "share_on_the_guest": 0.55}, "film's_strain_energy_eV": 0.73, "atoms_within_3.6_Å_of_the_guest_xyz": "O -0.27 0.85 1.50; O 0.66 -0.42 -1.66; Hf -0.92 1.04 -1.98; Hf 1.44 -2.03 -0.56; O 2.44 -0.47 0.72; Hf 1.03 -0.25 2.53; O -2.59 0.73 -0.57; O 0.61 -2.15 1.64; O -1.07 2.64 -0.29; O 1.35 2.44 -0.69; O -1.64 -0.89 -2.30; O -2.44 -1.75 0.94; Hf -1.99 1.95 1.57; O -0.26 -3.17 -0.71; Hf 2.92 1.86 0.39"}, "hops": [{"top_eV": 1.42, "neighbours_at_the_top_Å": "O 2.17, O 2.24, O 2.31, O 2.43, O 2.48, Hf 2.69", "next_site_eV": 1.21, "neighbours_there_Å": "O 1.95, O 2.00, O 2.29, O 2.45", "guest_moves_Å": 2.7, "film's_largest_move_Å": 0.3}, {"top_eV": 2.07, "neighbours_at_the_top_Å": "O 1.85, O 1.95, O 2.19, O 2.35, O 2.43", "next_site_eV": 1.39, "neighbours_there_Å": "O 1.86, O 1.88, O 2.27, O 2.49, O 2.53, Hf 2.99", "guest_moves_Å": 4.3, "film's_largest_move_Å": 0.3, "lesser_sites_passed": 1}, {"neighbours_at_the_top_Å": "O 1.75, O 1.83, Hf 2.42", "next_site_eV": 2.14, "neighbours_there_Å": "O 1.85, O 1.91, O 2.23, O 2.25, O 2.31, Hf 2.72", "guest_moves_Å": 4.4, "film's_largest_move_Å": 0.3, "lesser_sites_passed": 1}], "film's_bonds_changed_at_the_end": "none", "lasting_change_in_the_film_eV": 0.0}}, "cell 3": {"search": "208 pulls and 16 bands met 58 sites and 21 converged saddles, in 7,423 force calls, of which the last 3,981 gained little or nothing.", "barrier_eV": {"r²SCAN": 2.26, "r²SCAN+rVV10": 2.28, "PBEsol": 1.92, "HSE06": 2.29, "DD-PBE0": 2.3}, "r²SCAN": {"lowest_site": {"film's_bonds_changed": "none", "neighbours_Å": "O 1.86, O 1.88, Hf 3.20", "guest's_Bader_charge_e": 0.68, "cell's_moment_μB": 0, "highest_filled_level": {"over_the_film's_valence_edge_eV": 1.14, "share_on_the_guest": 0.79}, "film's_strain_energy_eV": 0.64, "atoms_within_3.6_Å_of_the_guest_xyz": "O -0.03 1.28 -1.36; O 0.10 -1.40 1.25; O 2.02 -1.73 -0.57; O -2.71 0.00 -0.96; O 1.88 2.37 0.35; O -0.13 -0.85 -2.97; O -0.29 -2.86 -1.37; Hf -1.88 -1.50 -2.10; Hf 0.25 3.14 -0.75; O -2.44 -0.51 2.14; Hf 2.20 -2.00 1.51; Hf -0.81 -3.27 0.65; O -2.49 -2.40 -0.24; O 2.38 -0.24 -2.53; Hf 0.83 1.02 -3.28; Hf 1.40 -2.15 -2.44"}, "highest_top": {"distance_from_the_lowest_site_Å": 5.9, "film's_bonds_changed_since_then": {"broken": {"Hf–O": 2}, "made": {"Hf–O": 2}}, "neighbours_Å": "O 1.91, O 2.03, O 2.16, O 2.31, Hf 2.56, Hf 2.61", "guest's_Bader_charge_e": 0.64, "cell's_moment_μB": 0, "highest_filled_level": {"over_the_film's_valence_edge_eV": 0.64, "share_on_the_guest": 0.68}, "film's_strain_energy_eV": 0.83, "atoms_within_3.6_Å_of_the_guest_xyz": "O 0.49 -0.38 1.81; O 0.51 -1.00 -1.69; O 1.51 1.54 0.05; O -0.90 1.05 -1.84; Hf 1.21 1.07 -1.98; O -1.69 -1.95 0.36; Hf -1.50 -1.43 -1.60; Hf 0.62 1.77 2.07; Hf -1.66 -0.86 2.19; O 1.52 -2.68 0.18; O -2.78 0.62 1.25; O 2.89 -0.26 -1.37; Hf 1.43 -2.22 2.08; O -1.10 1.07 3.09; O -0.88 3.02 1.44; Hf 3.47 0.17 0.50"}, "hops": [{"top_eV": 1.84, "neighbours_at_the_top_Å": "O 1.84, O 1.93, O 2.12, O 2.28, Hf 2.56, Hf 2.59", "next_site_eV": 0.6, "neighbours_there_Å": "O 1.92, O 1.95, O 2.25, O 2.53", "guest_moves_Å": 5.0, "film's_largest_move_Å": 0.2, "lesser_sites_passed": 1}, {"top_eV": 2.1, "top_is": "the highest point of a pull or a band, as no saddle converged", "neighbours_at_the_top_Å": "O 1.84, O 1.98, O 2.13, O 2.19, Hf 2.52", "next_site_eV": 0.51, "neighbours_there_Å": "O 1.88, O 1.91, O 2.42", "guest_moves_Å": 0.9, "film's_largest_move_Å": 1.3, "lesser_sites_passed": 2}, {"top_eV": 2.26, "neighbours_at_the_top_Å": "O 1.91, O 2.03, O 2.16, O 2.31, Hf 2.56, Hf 2.61", "next_site_eV": 1.55, "neighbours_there_Å": "O 1.88, O 1.89, O 2.06, O 2.24", "guest_moves_Å": 3.7, "film's_largest_move_Å": 0.2}, {"top_eV": 1.82, "neighbours_at_the_top_Å": "O 1.86, O 1.88, O 1.99, O 2.26, Hf 2.49", "next_site_eV": 0.58, "neighbours_there_Å": "O 1.87, O 1.90, O 2.18, O 2.53", "guest_moves_Å": 2.5, "film's_largest_move_Å": 0.2}, {"top_eV": 0.87, "neighbours_at_the_top_Å": "O 1.88, O 1.91, O 2.16, O 2.49", "next_site_eV": 0.68, "neighbours_there_Å": "O 1.91, O 1.98, O 2.16, O 2.20", "guest_moves_Å": 0.3, "film's_largest_move_Å": 1.3, "lesser_sites_passed": 1}, {"top_eV": 2.14, "neighbours_at_the_top_Å": "O 1.84, O 1.99, O 2.06, O 2.40, Hf 2.56, Hf 2.58", "next_site_eV": 1.07, "neighbours_there_Å": "O 1.96, O 1.97, O 2.05, O 2.31", "guest_moves_Å": 5.1, "film's_largest_move_Å": 0.2, "lesser_sites_passed": 2}], "film's_bonds_changed_at_the_end": "none", "lasting_change_in_the_film_eV": 0.0}}, "cell 4": {"search": "691 pulls and 18 bands met 118 sites and 35 converged saddles, in 16,423 force calls, of which the last 3,654 gained little or nothing. It had gone on from a lower site that was found after it first ended.", "barrier_eV": {"r²SCAN": 1.54, "r²SCAN+rVV10": 1.55, "PBEsol": 1.33, "HSE06": 1.57, "DD-PBE0": 1.58}, "r²SCAN": {"lowest_site": {"film's_bonds_changed": {"broken": {"Hf–O": 18}, "made": {"Hf–O": 23}}, "neighbours_Å": "O 1.86, O 1.90, O 2.22, O 2.42", "guest's_Bader_charge_e": 0.72, "cell's_moment_μB": 0, "highest_filled_level": {"over_the_film's_valence_edge_eV": 1.67, "share_on_the_guest": 0.75}, "film's_strain_energy_eV": 0.43, "atoms_within_3.6_Å_of_the_guest_xyz": "O 1.03 -1.55 0.03; O -1.61 0.98 0.25; O 1.16 1.66 0.92; O 0.04 1.76 -1.67; O -1.56 -2.02 0.92; Hf -2.70 -0.14 -0.98; Hf -0.68 2.82 0.14; O 2.19 0.30 -1.97; Hf 0.38 -2.68 1.52; Hf 2.32 0.48 2.18; Hf 2.72 -1.53 -1.07; O -1.76 0.32 -2.85; O 1.51 -1.36 2.79; O 3.48 -0.44 0.70; O -2.36 -2.14 -1.66"}, "highest_top": {"distance_from_the_lowest_site_Å": 2.5, "film's_bonds_changed_since_then": "none", "neighbours_Å": "O 1.92, O 1.96, O 1.96, O 2.14, O 2.53, Hf 2.57, Hf 2.62", "guest's_Bader_charge_e": 0.72, "cell's_moment_μB": 0, "highest_filled_level": {"over_the_film's_valence_edge_eV": 1.44, "share_on_the_guest": 0.7}, "film's_strain_energy_eV": 0.83, "atoms_within_3.6_Å_of_the_guest_xyz": "O -0.19 -0.41 -1.86; O -1.20 0.95 1.23; O 1.22 -1.13 1.03; O 0.97 1.83 -0.53; O -1.22 -2.20 0.27; Hf 0.00 -0.23 2.56; Hf 0.32 -2.43 -0.95; Hf -0.52 1.64 -2.07; O -2.29 1.06 -1.52; Hf -0.08 2.75 1.28; O 1.12 1.47 2.53; O 1.89 -1.60 -2.19; O -1.24 3.21 -0.58"}, "hops": [{"top_eV": 1.54, "neighbours_at_the_top_Å": "O 1.92, O 1.96, O 1.96, O 2.14, O 2.53, Hf 2.57, Hf 2.62", "next_site_eV": 1.2, "neighbours_there_Å": "O 1.84, O 1.86, O 2.13", "guest_moves_Å": 3.7, "film's_largest_move_Å": 0.2}, {"top_eV": 1.4, "neighbours_at_the_top_Å": "O 2.00, O 2.12, O 2.28, O 2.40, Hf 2.64", "next_site_eV": 0.53, "neighbours_there_Å": "O 1.89, O 1.90, O 2.21", "guest_moves_Å": 4.2, "film's_largest_move_Å": 0.6, "lesser_sites_passed": 6}, {"top_eV": 0.85, "neighbours_at_the_top_Å": "O 2.00, O 2.10, O 2.21, O 2.39", "next_site_eV": 0.25, "neighbours_there_Å": "O 1.89, O 1.94, O 2.00", "guest_moves_Å": 1.6, "film's_largest_move_Å": 0.6}, {"top_eV": 0.68, "top_is": "a site with next to no barrier beside it", "neighbours_at_the_top_Å": "O 1.94, O 1.97, O 2.08", "next_site_eV": 0.68, "neighbours_there_Å": "O 1.94, O 1.97, O 2.08", "guest_moves_Å": 1.6, "film's_largest_move_Å": 0.2}], "film's_bonds_changed_at_the_end": {"made": {"Hf–O": 1}}, "lasting_change_in_the_film_eV": 0.0}}}, "run_times": ["further relaxations at one charge, in r²SCAN at the searches' cutoff, in our DFT code, 4 runs (109 atoms): 59 to 91 s each on one H200.", "a stretch of the search for hops, in r²SCAN at the searches' cutoff, in our DFT code, 4 runs (109 atoms): 764 to 973 s each on one H200.", "bands that could complete a lower chain, in r²SCAN at the searches' cutoff, in our DFT code, 6 runs (109 atoms): 27 to 61 s each on one H100.", "single points in r²SCAN, with the search for lower states, in our DFT code, 16 runs (108 to 109 atoms): 100 to 1,174 s each on 8 vCPUs (AMD EPYC, AMD EPYC 9755).", "single points in r²SCAN, then r²SCAN+rVV10, then PBEsol, with the search for lower states, in our DFT code, 11 runs (109 atoms): 130 to 486 s each on 8 vCPUs (AMD EPYC, AMD EPYC 9755).", "single points in HSE06, then DD-PBE0, with the search for lower states, in our DFT code, 6 runs (109 atoms): 17 to 35 s each on one H200.", "relaxations of the film with the guest taken out, in r²SCAN at the searches' cutoff, in our DFT code, 6 runs (108 atoms): 166 to 408 s each on 4 vCPUs (AMD EPYC, AMD EPYC 9755).", "single point with r²SCAN, then the RPA, in our DFT code, 3 runs (109 atoms): 37 to 47 s each on one H200.", "a stretch of the search for hops, in r²SCAN at the searches' cutoff, in our DFT code, 6 runs (109 atoms): 430 to 2,117 s each on one H100.", "searches for saddles and their ends with a learned potential, and not DFT, 2 runs (109 atoms): 204 to 450 s each on one shared H100.", "saddles from proposed paths, in r²SCAN at the searches' cutoff, in our DFT code (109 atoms): 343 s on one H100.", "single points in HSE06, then DD-PBE0, with the search for lower states, in our DFT code, 5 runs (109 atoms): 17 to 28 s each on one H100."]}